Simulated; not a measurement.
{"formula": "Np2Co2In", "space_group": "P4/mbm", "property": "surface energy and work function", "of": {"face": "(1 0 0)", "termination": "half a plane of In, with Co at 0.99 Å beneath it as cut"}, "method": {"name": "r²SCAN on a slab", "program": "dft", "known_error": "In our r²SCAN tests on four faces of Fe and Ni, work functions were 0.25 to 1.0 eV too low, and Fe's mean surface energy matched measurement; other magnets' are untested."}, "notes": ["The slab was started in the crystal's magnetic order, and no other was tried at the face.", "Its f electrons can settle in other orbitals than the crystal's, which isn't checked directly. In our tests that moved a metal's surface energy by about 0.1 J/m², and made an oxide's far too high.", "The surface stress is rough: in our test on one face of a metal, it went from 0.8 to 1.9 N/m with the mesh and the thickness.", "The moments are sizes, for each element's outermost atoms, however deep those lie. Each is within a sphere whose radius is about 0.4 of its atom's shortest bond, so a change in that bond at the face changes the value by that alone.", "The cut leaves half of one plane on each side, and a face that ends in a whole plane can have very different values.", "The slab is bare and stoichiometric. A learned potential (PET-OMat) chose its cut and starting positions, from which r²SCAN relaxed it. A reconstruction may have been missed, and no other thickness was tried.", "The values leave out spin–orbit coupling.", "The remaining notes are on the crystal's structure and ground state.", "r²SCAN puts the magnetic metals Cr, Fe and Co too low in energy beside many of their compounds, so one that has been made can seem unstable, most of all where that element is among its competing phases.", "A partly filled 5f shell has several states in r²SCAN, and a calculation can end in one that is up to 0.1 eV per atom above the lowest, with another gap and another ranking of the magnetic orders. In our tests, r²SCAN's volumes for metals with moments on uranium, plutonium or americium ran from 6% too small to 15% too large.", "The ground state's moments on neptunium are the spins alone, without the orbital moments that spin–orbit coupling brings. The real moments on neptunium, and their order, may be quite different, and in many such metals they vanish.", "DFT can miss strong correlation in the 5f bands of neptunium, so the real states at the Fermi level may be quite different.", "r²SCAN can give a metal moments that are too large, or that the real one lacks, and can choose the wrong order."], "caution": "Some of these results are doubtful; see the notes after them.", "values": {"surface_energy_J_per_m2": 1.4, "work_function_eV": 3.76, "tensile_surface_stress_averaged_over_directions_N_per_m": 0.7, "outer_atoms_move_out_from_slab_middle_A": {"In": 0.02}, "moment_within_spheres_of_topmost_atoms_μB": {"Co": {"least": 1.16, "greatest": 1.47}, "Np": {"least": 3.23, "greatest": 3.71}}, "their_moment_within_spheres_in_the_crystal_μB": {"Co": 1.25, "Np": 3.44}}, "structure": {"cell": {"a": 7.557, "c": 3.391}, "sites": [["Np", "4g", 0.1678, 0.6678, 0], ["Co", "4h", 0.3694, 0.8694, 0.5], ["In", "2b", 0, 0, 0.5]], "relaxed_in": "r²SCAN", "starting_structure": "a calculated one from the Open Quantum Materials Database", "slab": {"atoms": 40, "thickness_A": 15.1, "surface_cell": {"a": 3.39, "b": 15.11, "gamma": 90.0}}}, "ground_state": {"method": "r²SCAN", "program": "dft", "energy_above_hull_meV_per_atom": 50, "magnetic_order": "ferrimagnetic"}, "notes_on_the_results": {"notes": ["The final run leaves forces of up to 0.26 eV/Å, so the slab isn't fully relaxed.", "The final run lies 0.03 J/m² above the end of the relaxation, so it may be in another state of its spins or orbitals, in which the atoms weren't relaxed.", "The cut breaks 15.6 Np–Co (2.84 Å), 15.6 Np–In (3.28 Å), 7.8 Co–In (2.96 Å), 3.9 Co–Co (2.79 Å) and 3.9 Np–Np (3.59 Å) bonds per nm², for the two new faces together.", "Another cut of this face gives 1.31 J/m²."]}, "run_times": {"this_property": ["The learned potential PET-OMat, first guess at the structure, which DFT may not use (10 atoms): 11 s on 4 vCPUs (AMD EPYC).", "The learned potential PET-OMat, screening and relaxations of candidate slabs, 3 runs (at most 96 atoms): from 60 s (1 face) to 4.4 min (9 faces) on 16 vCPUs (AMD EPYC), summing to 6.5 min.", "r²SCAN relaxation in a fixed cell, with its SCF unconverged, 3 runs (spin-polarised, cell with vacuum): from 26 min (20 atoms, 55 k-points, 3 steps) to 73 min (50 atoms, 20 k-points) on 16 vCPUs (Intel Xeon), summing to 2.5 h.", "r²SCAN relaxation in a fixed cell, out of memory (50 atoms, 20 k-points, spin-polarised, cell with vacuum): 2 s on 32 vCPUs (Intel Xeon).", "r²SCAN relaxation in a fixed cell, 4 runs (spin-polarised, cell with vacuum): from 47 min (20 atoms, 44 k-points, 7 steps) to 4.7 h (20 atoms, 55 k-points, 12 steps) on 16 vCPUs (Intel Xeon), summing to 9.1 h.", "r²SCAN single point, 2 runs (spin-polarised, cell with vacuum): 32 min (20 atoms, 128 k-points) and 4.7 h (40 atoms, 64 k-points) on 32 vCPUs.", "r²SCAN single point, 5 runs (spin-polarised): from 4.8 min (10 atoms, 1,152 k-points) to 43 min (20 atoms, 96 k-points, cell with vacuum) on 16 vCPUs (Intel Xeon), summing to 1.7 h.", "r²SCAN single point, with its SCF unconverged (40 atoms, 64 k-points, spin-polarised, cell with vacuum): 81 min on 16 vCPUs (Intel Xeon).", "Together these used 403 vCPU-hours.", "These runs were for 5 cuts of its faces together."]}}